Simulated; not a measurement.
{"formula": "Cs2TeCl6", "space_group": "Fm-3m", "property": "Seebeck coefficient against doping and temperature", "of": {"carriers": "holes"}, "method": {"name": "Boltzmann equation at a constant relaxation time, on r²SCAN's bands with spin–orbit coupling and without rVV10", "program": "The DFT code and BoltzTraP2 26.3.1", "known_error": "In our only tests with gaps over 1 eV in r²SCAN, on three oxides and TiCoSb, whose gaps reach 2.2 eV, it fell short of all 14 measured coefficients, typically by a third."}, "notes": ["BoltzTraP2 interpolated the bands from 69 k-points that symmetry leaves distinct, and misses further points near the edges by about 1 meV.", "Each mass is that of one parabolic band with as many holes and the same conductivity or Seebeck coefficient.", "While one sign of carrier conducts, the coefficient depends on how the relaxation time changes with energy, and not on its length. The second set of values has scattering in proportion to the density of states, which in doped crystals missed measurements by more, nearly always falling short, and sometimes had the wrong sign.", "The highest power factor is sought among the dopings of 10¹⁷ to 10²¹ per cm³ that give the coefficient the carriers' own sign, and leave the Fermi level within 0.5 eV of the gap.", "Doping only moves the Fermi level in the static crystal's bands, which is crude at 10²¹ per cm³. Phonon drag and polarons are left out, and whether the crystal can be so doped or so heated isn't calculated.", "The remaining notes are on the crystal's structure and ground state.", "The gap of a halide in r²SCAN+rVV10 is typically 25 to 35% too narrow, by our tests.", "With spin–orbit coupling a gap in r²SCAN+rVV10 is usually too narrow, so it needn't be nearer the real one than the gap without."], "structure": {"cell": {"a": 10.37}, "sites": [["Cs", "8c", 0.25, 0.25, 0.25], ["Te", "4a", 0, 0, 0], ["Cl", "24e", 0.2462, 0, 0]], "relaxed_in": "r²SCAN+rVV10", "starting_structure": "a measured one from the Crystallography Open Database"}, "values": {"net_doping_per_cm3": [1e+18, 1e+19, 1e+20, 1e+21], "seebeck_coefficient_microvolt_per_K": {"300 K": [723, 524, 325, 121], "600 K": [759, 560, 361, 156], "900 K": [774, 576, 376, 171]}, "seebeck_coefficient_with_scattering_by_density_of_states_microvolt_per_K": {"300 K": [737, 538, 340, 138], "600 K": [785, 586, 388, 186], "900 K": [813, 615, 416, 216]}, "conductivity_over_relaxation_time_1e18_per_ohm_m_s": {"300 K": [0.012, 0.12, 1.2, 12], "600 K": [0.011, 0.11, 1.1, 10], "900 K": [0.01, 0.1, 0.99, 9.4]}, "fermi_level_below_the_valence_band_top_eV": {"300 K": [-0.17, -0.11, -0.05, 0.03], "600 K": [-0.37, -0.25, -0.13, 0.01], "900 K": [-0.58, -0.4, -0.22, -0.02]}, "conductivity_mass_in_electron_masses": {"300 K": [2.3, 2.3, 2.3, 2.4], "600 K": [2.6, 2.6, 2.6, 2.7], "900 K": [2.8, 2.8, 2.8, 3.0]}, "seebeck_mass_in_electron_masses": {"300 K": [5.9, 5.9, 5.8, 4.6], "600 K": [3.9, 3.9, 3.8, 3.2], "900 K": [2.9, 2.9, 2.9, 2.5]}, "highest_power_factor_over_relaxation_time_1e10_W_per_m_K2_s": {"300 K": 20, "600 K": 27, "900 K": 28}, "doping_at_that_power_factor_per_cm3": {"300 K": 5e+20, "600 K": 7e+20, "900 K": 8e+20}, "seebeck_coefficient_at_that_power_factor_microvolt_per_K": {"300 K": 183, "600 K": 188, "900 K": 192}, "gap_of_these_bands_eV": 2.66}, "ground_state": {"method": "r²SCAN+rVV10", "program": "dft", "energy_above_hull_meV_per_atom": 0, "magnetic_order": "none"}, "notes_on_the_results": {"notes": ["The bands have a gap of 2.66 eV, against a gap of 2.78 eV without spin–orbit coupling.", "Within 0.3 eV of their top, the valence bands have maxima at W (one valley). Valleys with a barrier of under 15 meV between them count as one."]}, "run_times": {"this_property": ["r²SCAN single point, 2 runs (9 atoms): 7 s (5×5×5 k-mesh) and 8 s (4×4×4 k-mesh) on 4 vCPUs (AMD EPYC).", "r²SCAN single point with band energies, 2 runs (9 atoms, 4×4×4 k-mesh): 6 s (bands at 22 k-points) and 8 s (bands at 13 k-points) on 4 vCPUs (AMD EPYC).", "r²SCAN+SOC single point with band energies, 3 runs (9 atoms, 4×4×4 k-mesh): from 7 s (bands at 10 k-points) to 20 s (bands at 71 k-points) on 16 vCPUs (AMD EPYC), summing to 38 s.", "BoltzTraP2, band interpolation and Boltzmann transport (9 atoms, 7 bands, 69 irreducible k-points): 3 s on 4 vCPUs (Intel Xeon).", "BoltzTraP2, band interpolation and search for valleys (9 atoms, 7 bands, 69 irreducible k-points): 2 s on 4 vCPUs (AMD EPYC).", "Together these used 12 vCPU-minutes."]}}